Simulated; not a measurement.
{"material": "amorphous Al₇₆Hf₁₅Si₉ oxide", "nominal_atomic_percent": {"Al": 29.01, "Hf": 5.73, "O": 61.83, "Si": 3.44}, "how_its_cells_were_made": "The learned potential PET-MAD-S 1.6 cooled 6 melts of about 99 atoms (starting temperature 3000 to 3500 K) at 67 to 78 K/ps, with its pressure corrected to DFT's, to 45% of their starting temperature, and then to 300 K in a few ps. VASP, in r²SCAN+rVV10 without spin, then relaxed each glass's atoms and volume at 0 K. Springs kept the hot anions from pairing. So fast a quench leaves more disorder than a real glass has, and the composition may really crystallise or unmix.", "cell": "Number 5 of 6. One cell's values scatter about the glass's.", "atoms_in_the_cell": {"Al": 28, "Hf": 5, "O": 60, "Si": 4}, "structure": {"method": "A learned potential's quench, last relaxed in r²SCAN+rVV10 by our DFT code.", "cubic_cell_side_angstrom": 10.197, "positions_angstrom": {"Al": [[0.45, 7.5, 2.4], [7.92, 9.29, 2.71], [1.22, 0.42, 9.27], [0.91, 2.82, 7.2], [3.2, 6.65, 3.72], [0.08, 4.55, 1.82], [5.92, 7.3, 3.17], [9.74, 2.42, 4.13], [2.61, 3.02, 5.39], [5.21, 8.32, 5.87], [3.3, 1.19, 1.12], [7.04, 1.16, 5.44], [0.52, 5.34, 4.74], [4.68, 0.96, 3.81], [8.26, 4.06, 6.42], [5.54, 5.17, 1.74], [5.75, 9.81, 0.99], [0.96, 8.71, 6.84], [3.36, 7.79, 1.27], [1.51, 5.7, 9.94], [6.26, 6.21, 7.4], [9.37, 2.71, 9.16], [1.24, 0.38, 4.83], [7.85, 4.47, 0.93], [6.89, 7.54, 10.08], [8.22, 5.93, 3.76], [0.25, 0.31, 1.69], [3.86, 3.62, 9.38]], "Hf": [[3.77, 0.64, 6.8], [8.35, 10.14, 8.8], [3.83, 8.17, 8.65], [2.73, 5.72, 6.89], [8.39, 8.67, 5.6]], "O": [[2.05, 6.38, 5.05], [0.29, 5.9, 8.72], [8.29, 2.52, 5.38], [1.84, 0.24, 0.85], [6.14, 1.99, 3.78], [3.98, 4.14, 5.8], [0.51, 3.93, 3.53], [4.19, 4.4, 0.86], [4.52, 0.34, 2.16], [6.73, 9.41, 9.75], [3.28, 1.52, 4.72], [0.11, 9.27, 5.3], [7.9, 10.18, 4.24], [4.89, 9.24, 7.34], [4.49, 6.67, 6.85], [9.62, 8.96, 2.16], [9.61, 7.53, 6.92], [7.92, 1.81, 8.91], [3.08, 2.45, 2.33], [2.7, 2.35, 7.1], [5.66, 7.09, 8.91], [0.19, 9.71, 8.11], [0.83, 2.11, 8.83], [4.55, 6.74, 2.05], [9.69, 0.54, 0.13], [1.39, 4.28, 6.07], [5.31, 10.04, 5.06], [0.49, 6.25, 1.2], [7.95, 5.65, 7.88], [0.76, 1.98, 5.53], [6.57, 3.37, 1.54], [6.78, 5.81, 0.58], [4.29, 8.95, 0.34], [2.6, 4.74, 8.73], [2.69, 7.03, 10.08], [7.64, 7.72, 3.83], [6.4, 5.6, 3.29], [6.51, 4.57, 6.28], [8.94, 5.15, 5.23], [0.58, 0.98, 3.29], [3.84, 1.97, 9.89], [8.67, 5.06, 2.33], [7.75, 10.17, 6.77], [3.13, 4.93, 3.2], [6.58, 8.34, 1.78], [2.23, 7.82, 2.64], [8.68, 2.34, 2.71], [1.67, 4.19, 0.97], [6.78, 7.56, 6.28], [4.61, 7.59, 4.35], [2.78, 10.03, 8.5], [9.33, 3.82, 0.31], [7.1, 0.59, 1.77], [2.35, 9.7, 5.92], [8.52, 7.72, 9.34], [9.49, 3.51, 7.55], [2.16, 7.54, 7.52], [5.1, 4.01, 8.22], [5.58, 2.01, 6.45], [10.0, 6.69, 3.78]], "Si": [[7.13, 2.1, 2.46], [9.17, 6.66, 8.26], [5.28, 3.6, 6.67], [2.97, 3.97, 1.93]]}}, "density": {"method": "The volume that VASP's r²SCAN+rVV10 gave after the learned potential's quench.", "known_error": "It was 4% from the measured density (root mean square) in 45 oxide glasses and dense films.", "g_per_cm3": 4.26}, "thermal_conductivity": {"method": "Calculated by the harmonic theory of Allen and Feldman, in r²SCAN+rVV10 without spin, by our plane-wave PAW DFT code. That relaxed the cell's atoms again at its volume, to 0.003 eV/Å, and found its force constants by perturbation theory, at 500 eV and Γ. They were interpolated to 4×4×4 wavevectors, with the long-ranged forces of the Born charges. A mode's diffusivity sums its couplings to the others by the heat flux, and we gave that sum's delta function a Gaussian's standard deviation of 1.5 meV, which is four spacings of the lower half of the modes. The modes have Bose–Einstein statistics, and the structure is frozen at every temperature. Anharmonicity, the long free paths of sound waves, any electrons' heat and a film's interfaces are left out.", "known_error": "It usually reads low, and it failed its check on films. For about 55 bulk oxide glasses at room temperature, it gave a median 0.8 of the measured value, and 0.65 to 1.1 for eight in ten. About a quarter of those were measured as diffusivities, which we multiplied by our own heat capacities. For 19 oxide and nitride films the median was 0.8 too, but that range was 0.5 to 1.6, and it predicted the changes between one laboratory's films no better than assuming none. In–Zn and In–Ga–Zn oxides read 0.45 to 0.75, and no oxide of Hf or Zr could be checked. Other temperatures are nearly unchecked, and the cold values can be much lower still, as Si₃N₄'s was at 100 K.", "at_300_k_w_per_m_k": 1.16, "along_x_y_and_z_at_300_k_w_per_m_k": [1.27, 1.1, 1.13], "by_temperature_w_per_m_k": {"100 K": 0.433, "150 K": 0.689, "200 K": 0.893, "250 K": 1.05, "300 K": 1.16, "400 K": 1.31, "500 K": 1.4, "600 K": 1.45}}, "dielectric_response": {"method": "Perturbation theory in r²SCAN+rVV10 by our DFT code, on a shifted 2×2×2 mesh, with the ions' part from the harmonic modes at Γ. One soft mode can dominate that part in a cell.", "known_error": "These weren't themselves checked against measurements. In 356 oxide cells both constants were a median 2% above those of a method in VASP, whose static constant erred by about 25% against measured oxides. That one was 1.6 to 1.8 times too high for five of nine films with much La or Zr, and only 0.4 to 0.6 of the four highest measured constants, those of Nb₂O₅, SrTa₂O₆, LaLuO₃ and a bismuth borate.", "electronic_dielectric_constant": 3.03, "static_dielectric_constant": 9.39, "mean_born_charges_e": {"Al": 2.85, "Hf": 4.46, "O": -1.92, "Si": 3.2}}, "run_times": ["r²SCAN+rVV10 relaxation, perturbation theory with a field and Allen–Feldman sums in our DFT code (97 atoms): 380 s on 16 vCPUs (AMD EPYC)."]}